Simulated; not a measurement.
{"material": "Pbcn Mo₂C(010) on P2₁3 RhSi(110)", "family": "joints between two conductors", "design": {"substrate": "RhSi", "film": "Mo2C", "fit": 1}, "method": "One abrupt interface between two stoichiometric slabs in vacuum, at 0 K, with the film strained to the substrate. Indices are on the axes of each space group's standard setting. Each crystal was relaxed beforehand in r²SCAN+rVV10 in VASP. The learned potential PET-MAD ranked its faces and endings, and with D3 chose the arrangement, and but for magnetic metals and some other magnets set the film's thinning and inner displacements and each slab's far face, which DFT holds as they are. r²SCAN+rVV10 in our DFT code (PAW, 480 eV, dipole correction) relaxed up to 6 Å on each side of the interface, and the same atoms of each slab alone, for up to three pairs of endings. The values are those of the pair with the highest work of separation less the cost of its two cuts, which is the potential's less what the bare slabs gain in DFT.", "check_against_measurements": {"summary": "The works were compared with published values for 30 pairs. The 6 pairs of solid elements, whose values rest on estimated surface energies, were 0.27 J/m² off (root mean square), but the 24 of a metal on a carbide, nitride or boride, mostly measured as liquid drops and then raised by 28% (the median by which the solid metals' calculated surface energies exceed their liquids' measured surface tensions), were 1.3 J/m² too high on average, and their differences hardly beat predicting none (1.15 against 1.26 J/m²). The work functions of 41 faces, nearly all of elements, were 0.31 eV off, and 0.11 eV too low on average. Works between other compounds, and the distance, are unchecked. About a fifth of the library was added after this comparison: most of its magnets, ordered alloys and semimetals, every crystal of over 24 atoms, and those with Pr, Nd or a noble gas.", "properties": {"work of separation": {"bar": "missed, with an error in a change of 1.18 J/m², against a bar of 0.45 and 1.44 for predicting no change", "least_change_taken_as_resolved": "1.45 J/m²"}, "contact potential": {"bar": "missed, with an error in a change of 0.41 eV, against a bar of 0.30 and 0.82 for predicting no change", "least_change_taken_as_resolved": "0.45 eV"}}}, "warnings": ["Nothing tests how far the two crystals would react in time, or whether this interface could be grown. Other faces, endings or oxygen contents can give very different values."], "caution": "Some of these results are doubtful; see the notes after them.", "substrate": {"formula": "RhSi", "space_group": "P2_13", "lattice_lengths_A": [4.678, 4.678, 4.678], "face": "(110)", "cells_in_the_ending": 1, "outer_planes_before_relaxing": "Si, RhSi at 0.6 Å, Rh at 1.2 Å, Rh at 1.6 Å", "on_the_relaxed_bare_face": "each element's outermost atom lies at a depth of 0.0 Å for Si and 0.5 Å for Rh", "bare_work_function_eV": 5.13}, "film": {"formula": "Mo2C", "space_group": "Pbcn", "lattice_lengths_A": [4.721, 6.046, 5.207], "face": "(010)", "cells_in_the_ending": 1, "outer_planes_before_relaxing": "Mo₂C, Mo₂C at 1.5 Å", "on_the_relaxed_bare_face": "each element's outermost atom lies at a depth of 0.0 Å for C and 0.2 Å for Mo", "note": "The lattice lengths are the unstrained crystal's, and the bare levels the strained film's.", "bare_work_function_eV": 4.43}, "fit": "4 cells of Mo₂C(010) on 3 of RhSi(110), with [100] along [001], in 92.8 Å² and 192 atoms; the film is strained by −0.9% and −4.7% in the plane and +3.0% along its normal", "values": {"work_of_separation_J_per_m2": 3.73, "shortest_distance_across_A": 1.87, "contact_potential_eV": -0.7}, "standard_errors": {"work_of_separation_J_per_m2": 0.1, "contact_potential_eV": 0.08}, "definitions": {"work_of_separation_J_per_m2": "The energy to part the interface into two relaxed slabs, with the film still strained.", "shortest_distance_across_A": "The shortest distance between an atom of the substrate and one of the film.", "contact_potential_eV": "The film's work function less the substrate's, on the bare faces that join.", "standard_errors": "Rough allowances for tied endings, a field in a slab, charge in r²SCAN's bands or a semimetal's gap on the k-mesh. They aren't statistical, and leave out the method's own error."}, "search": ["the learned potential PET-MAD, with D3's dispersion, relaxed 32 placings of 2 pairs of endings, and has a work of separation of 3.80 J/m² for this one", "RhSi ends, before relaxing and in one cell of its face, in Si, RhSi at 0.6 Å, Rh at 1.2 Å, Rh at 1.6 Å", "Mo₂C ends, before relaxing and in one cell of its face, in Mo₂C, Mo₂C at 1.5 Å"], "other_endings": ["in the same DFT with Mo₂C ending in another arrangement of the same planes, which ranks 0.28 J/m² behind: contact potential −0.87 eV and work of separation 3.52 J/m², with a bare work function of 4.26 eV for Mo₂C and C–Si nearest across (its joined cell's furthest atom, of Si, moved 1.77 Å; less sure, for a rearranged joined cell and the start of a reaction or of mixing)", "another pair of endings ties with the first, in this ranking or in the potential's alone, so its values could have come first"], "bonding": "shortest distance across 1.87 Å (C–Si, the film's atom first); contacts within 1.17 times their covalent radii and 0.7 Å of both atoms' shortest: C–Si 3.2 per nm² at 1.87–2.07 Å, C–Rh 3.2 per nm² at 2.11–2.50 Å, Mo–Si 11.8 per nm² at 2.48–2.71 Å, Mo–Rh 10.8 per nm² at 2.54–3.17 Å", "structure": {"cell_A": [[4.678, 0.0, 0.0], [0.0, 19.845, 0.0], [0.0, 0.0, 38.4]], "symbols": "Si Rh Si Rh Rh Rh Si Si Si Rh Si Rh Rh Rh Si Si Si Rh Si Rh Rh Rh Si Si Si Rh Si Rh Rh Rh Si Si Si Rh Si Rh Rh Rh Si Si Si Rh Si Rh Rh Rh Si Si Si Rh Si Rh Rh Rh Si Si Si Rh Si Rh Rh Rh Si Si Si Rh Si Rh Rh Rh Si Si Si Rh Si Rh Rh Rh Si Si Si Rh Si Rh Rh Rh Si Si Si Rh Si Rh Rh Rh Si Si Mo Mo C C Mo Mo Mo Mo C C Mo Mo Mo Mo C C Mo Mo Mo Mo C C Mo Mo Mo Mo C C Mo Mo Mo Mo C C Mo Mo Mo Mo C C Mo Mo Mo Mo C C Mo Mo Mo Mo C C Mo Mo Mo Mo C C Mo Mo Mo Mo C C Mo Mo Mo Mo C C Mo Mo Mo Mo C C Mo Mo Mo Mo C C Mo Mo Mo Mo C C Mo Mo Mo Mo C C Mo Mo", "substrate_atoms": 96, "positions_from_the_learned_potential_A": [[2.81, 19.76, 6.84], [0.49, 5.92, 7.36], [1.81, 3.9, 7.45], [4.11, 3.37, 8.05], [1.85, 1.65, 8.23], [2.77, 5.67, 9.06], [4.24, 1.1, 8.77], [0.4, 4.98, 9.58], [2.75, 3.29, 9.99], [0.47, 2.64, 10.61], [1.88, 0.62, 10.6], [4.22, 19.84, 11.26], [1.88, 4.95, 11.63], [2.79, 2.29, 12.24], [4.25, 4.35, 12.24], [0.43, 1.65, 12.85], [2.77, 0.0, 13.28], [0.45, 5.97, 13.89], [1.91, 3.92, 13.89], [4.23, 3.31, 14.51], [1.87, 1.66, 14.88], [2.78, 5.61, 15.5], [4.24, 1.04, 15.56], [0.43, 4.97, 16.1], [2.74, 3.33, 16.46], [0.47, 2.61, 17.13], [1.86, 0.57, 17.31], [4.13, 0.04, 17.99], [1.81, 5.03, 18.11], [2.86, 2.48, 18.66], [4.15, 4.47, 18.68], [0.54, 1.8, 19.47], [2.81, 6.53, 6.84], [0.49, 12.53, 7.36], [1.81, 10.52, 7.45], [4.11, 9.98, 8.05], [1.85, 8.26, 8.23], [2.77, 12.29, 9.06], [4.24, 7.71, 8.77], [0.4, 11.59, 9.58], [2.75, 9.9, 9.99], [0.47, 9.26, 10.61], [1.88, 7.24, 10.6], [4.22, 6.61, 11.26], [1.88, 11.57, 11.63], [2.79, 8.91, 12.24], [4.25, 10.97, 12.24], [0.43, 8.27, 12.85], [2.77, 6.62, 13.28], [0.45, 12.59, 13.89], [1.91, 10.53, 13.89], [4.21, 9.94, 14.57], [1.89, 8.29, 14.87], [2.76, 12.2, 15.58], [4.27, 7.69, 15.49], [0.45, 11.57, 16.19], [2.82, 9.9, 16.68], [0.55, 9.26, 17.19], [1.96, 7.29, 17.19], [4.21, 6.65, 17.69], [1.94, 11.53, 18.34], [3.03, 8.86, 18.91], [4.32, 10.93, 18.72], [0.73, 6.69, 19.63], [2.81, 13.14, 6.84], [0.49, 19.15, 7.36], [1.81, 17.13, 7.45], [4.11, 16.6, 8.05], [1.85, 14.88, 8.23], [2.77, 18.9, 9.06], [4.24, 14.33, 8.77], [0.4, 18.21, 9.58], [2.75, 16.52, 9.99], [0.47, 15.87, 10.61], [1.88, 13.85, 10.6], [4.22, 13.22, 11.26], [1.88, 18.18, 11.63], [2.79, 15.52, 12.24], [4.25, 17.58, 12.24], [0.43, 14.88, 12.85], [2.77, 13.23, 13.28], [0.45, 19.21, 13.89], [1.91, 17.15, 13.89], [4.21, 16.54, 14.47], [1.89, 14.88, 14.85], [2.8, 18.89, 15.57], [4.22, 14.23, 15.53], [0.35, 18.19, 16.16], [2.74, 16.63, 16.45], [0.43, 15.82, 17.03], [1.86, 13.68, 17.29], [4.28, 13.16, 17.84], [1.67, 18.11, 18.14], [2.77, 15.44, 18.42], [3.47, 18.27, 19.64], [0.5, 16.35, 19.35], [0.92, 11.77, 31.32], [2.94, 13.41, 31.32], [1.92, 15.07, 31.56], [4.27, 12.59, 29.94], [0.8, 14.25, 29.89], [3.06, 15.88, 29.9], [3.08, 13.42, 28.39], [0.78, 11.76, 28.39], [4.27, 15.07, 28.38], [1.93, 12.59, 26.83], [3.12, 15.89, 26.81], [0.73, 14.25, 26.81], [0.74, 11.77, 25.28], [3.12, 13.41, 25.29], [1.93, 15.06, 25.29], [4.24, 12.6, 23.74], [0.78, 14.24, 23.71], [3.08, 15.87, 23.72], [3.05, 13.39, 22.19], [0.76, 11.78, 22.24], [4.3, 15.01, 22.16], [1.86, 12.54, 20.56], [3.04, 15.92, 20.81], [0.77, 14.15, 20.59], [0.92, 6.8, 31.32], [2.94, 8.45, 31.32], [1.92, 10.11, 31.56], [4.27, 7.63, 29.94], [0.8, 9.29, 29.89], [3.06, 10.92, 29.9], [3.08, 8.45, 28.39], [0.78, 6.8, 28.39], [4.27, 10.11, 28.38], [1.93, 7.63, 26.83], [3.12, 10.93, 26.81], [0.73, 9.29, 26.81], [0.74, 6.82, 25.27], [3.12, 8.45, 25.29], [1.93, 10.1, 25.29], [4.25, 7.65, 23.73], [0.79, 9.29, 23.7], [3.07, 10.92, 23.71], [3.07, 8.42, 22.14], [0.76, 6.87, 22.21], [4.29, 10.09, 22.17], [2.01, 7.77, 20.46], [2.98, 10.93, 20.8], [0.8, 9.43, 20.56], [0.92, 1.84, 31.32], [2.94, 3.48, 31.32], [1.92, 5.14, 31.56], [4.27, 2.67, 29.94], [0.8, 4.33, 29.89], [3.06, 5.96, 29.9], [3.08, 3.49, 28.39], [0.78, 1.84, 28.39], [4.27, 5.15, 28.38], [1.93, 2.67, 26.83], [3.12, 5.97, 26.81], [0.73, 4.33, 26.81], [0.75, 1.85, 25.29], [3.12, 3.5, 25.29], [1.93, 5.16, 25.29], [4.28, 2.68, 23.76], [0.79, 4.35, 23.71], [3.07, 5.99, 23.7], [3.07, 3.47, 22.25], [0.79, 1.87, 22.23], [4.24, 5.16, 22.16], [1.98, 2.69, 20.6], [3.1, 6.0, 20.62], [0.84, 4.34, 20.74], [0.92, 16.73, 31.32], [2.94, 18.37, 31.32], [1.92, 0.18, 31.56], [4.27, 17.55, 29.94], [0.8, 19.21, 29.89], [3.06, 1.0, 29.9], [3.08, 18.38, 28.39], [0.78, 16.72, 28.39], [4.27, 0.19, 28.38], [1.93, 17.55, 26.83], [3.12, 1.01, 26.81], [0.73, 19.21, 26.81], [0.75, 16.72, 25.29], [3.12, 18.36, 25.29], [1.93, 0.18, 25.3], [4.29, 17.52, 23.75], [0.8, 19.19, 23.73], [3.07, 1.02, 23.75], [3.07, 18.35, 22.27], [0.77, 16.72, 22.18], [4.28, 0.18, 22.26], [1.88, 17.59, 20.57], [3.04, 0.95, 20.79], [0.82, 19.3, 20.7]], "relaxed_positions_A": [[2.81, 19.76, 6.84], [0.49, 5.92, 7.36], [1.81, 3.9, 7.45], [4.11, 3.37, 8.05], [1.85, 1.65, 8.23], [2.77, 5.67, 9.06], [4.24, 1.1, 8.77], [0.4, 4.98, 9.58], [2.75, 3.29, 9.99], [0.47, 2.64, 10.61], [1.88, 0.62, 10.6], [4.22, 19.84, 11.26], [1.88, 4.95, 11.63], [2.79, 2.29, 12.24], [4.25, 4.35, 12.24], [0.43, 1.65, 12.85], [2.77, 0.0, 13.28], [0.45, 5.97, 13.89], [1.91, 3.92, 13.89], [4.22, 3.31, 14.53], [1.85, 1.66, 14.87], [2.79, 5.61, 15.53], [4.23, 1.05, 15.58], [0.44, 4.98, 16.14], [2.74, 3.33, 16.5], [0.48, 2.62, 17.16], [1.84, 0.51, 17.42], [4.15, 0.04, 18.08], [1.82, 5.04, 18.2], [2.85, 2.46, 18.71], [4.18, 4.43, 18.79], [0.52, 1.82, 19.53], [2.81, 6.53, 6.84], [0.49, 12.53, 7.36], [1.81, 10.52, 7.45], [4.11, 9.98, 8.05], [1.85, 8.26, 8.23], [2.77, 12.29, 9.06], [4.24, 7.71, 8.77], [0.4, 11.59, 9.58], [2.75, 9.9, 9.99], [0.47, 9.26, 10.61], [1.88, 7.24, 10.6], [4.22, 6.61, 11.26], [1.88, 11.57, 11.63], [2.79, 8.91, 12.24], [4.25, 10.97, 12.24], [0.43, 8.27, 12.85], [2.77, 6.62, 13.28], [0.45, 12.59, 13.89], [1.91, 10.53, 13.89], [4.23, 9.94, 14.57], [1.9, 8.29, 14.91], [2.79, 12.18, 15.6], [4.29, 7.69, 15.53], [0.46, 11.57, 16.23], [2.87, 9.89, 16.74], [0.57, 9.28, 17.25], [1.98, 7.28, 17.23], [4.24, 6.62, 17.74], [2.01, 11.54, 18.37], [3.07, 8.86, 19.02], [4.42, 10.97, 18.82], [0.76, 6.73, 19.69], [2.81, 13.14, 6.84], [0.49, 19.15, 7.36], [1.81, 17.13, 7.45], [4.11, 16.6, 8.05], [1.85, 14.88, 8.23], [2.77, 18.9, 9.06], [4.24, 14.33, 8.77], [0.4, 18.21, 9.58], [2.75, 16.52, 9.99], [0.47, 15.87, 10.61], [1.88, 13.85, 10.6], [4.22, 13.22, 11.26], [1.88, 18.18, 11.63], [2.79, 15.52, 12.24], [4.25, 17.58, 12.24], [0.43, 14.88, 12.85], [2.77, 13.23, 13.28], [0.45, 19.21, 13.89], [1.91, 17.15, 13.89], [4.18, 16.55, 14.43], [1.88, 14.87, 14.83], [2.78, 18.92, 15.63], [4.19, 14.21, 15.47], [0.34, 18.2, 16.18], [2.68, 16.63, 16.46], [0.35, 15.81, 16.9], [1.89, 13.67, 17.27], [4.33, 13.19, 17.89], [1.51, 18.0, 18.23], [2.6, 15.47, 18.47], [3.46, 18.26, 19.67], [0.25, 16.09, 19.16], [0.97, 11.8, 31.41], [2.99, 13.44, 31.41], [1.98, 15.1, 31.66], [4.32, 12.62, 30.03], [0.86, 14.28, 29.99], [3.12, 15.92, 29.99], [3.14, 13.45, 28.49], [0.83, 11.79, 28.49], [4.32, 15.1, 28.47], [1.98, 12.62, 26.92], [3.18, 15.92, 26.91], [0.79, 14.28, 26.91], [0.8, 11.78, 25.38], [3.18, 13.45, 25.4], [1.99, 15.09, 25.39], [4.31, 12.61, 23.84], [0.85, 14.26, 23.81], [3.14, 15.92, 23.85], [3.12, 13.45, 22.3], [0.82, 11.8, 22.33], [4.38, 15.06, 22.28], [1.92, 12.59, 20.63], [3.13, 15.95, 20.92], [0.9, 14.27, 20.75], [0.97, 6.84, 31.41], [2.99, 8.48, 31.41], [1.98, 10.14, 31.66], [4.32, 7.66, 30.03], [0.86, 9.32, 29.99], [3.12, 10.95, 29.99], [3.14, 8.49, 28.49], [0.83, 6.83, 28.49], [4.32, 10.14, 28.47], [1.98, 7.66, 26.92], [3.18, 10.96, 26.91], [0.79, 9.32, 26.91], [0.78, 6.84, 25.38], [3.18, 8.49, 25.4], [1.98, 10.13, 25.38], [4.3, 7.67, 23.81], [0.85, 9.31, 23.77], [3.12, 10.96, 23.8], [3.13, 8.47, 22.19], [0.83, 6.86, 22.33], [4.33, 10.14, 22.25], [2.06, 7.79, 20.53], [3.01, 10.98, 20.88], [0.78, 9.39, 20.65], [0.97, 1.88, 31.41], [2.99, 3.52, 31.41], [1.98, 5.18, 31.66], [4.32, 2.7, 30.03], [0.86, 4.36, 29.99], [3.12, 5.99, 29.99], [3.14, 3.52, 28.49], [0.83, 1.87, 28.49], [4.32, 5.18, 28.47], [1.98, 2.7, 26.92], [3.18, 6.0, 26.91], [0.79, 4.36, 26.91], [0.79, 1.88, 25.4], [3.18, 3.53, 25.39], [1.99, 5.19, 25.38], [4.32, 2.71, 23.84], [0.85, 4.37, 23.8], [3.1, 6.02, 23.78], [3.1, 3.52, 22.35], [0.82, 1.9, 22.31], [4.28, 5.18, 22.25], [2.03, 2.69, 20.66], [3.18, 6.05, 20.67], [0.89, 4.37, 20.83], [0.97, 16.76, 31.41], [2.99, 18.4, 31.41], [1.98, 0.21, 31.66], [4.32, 17.58, 30.03], [0.86, 19.24, 29.99], [3.12, 1.03, 29.99], [3.14, 18.41, 28.49], [0.83, 16.75, 28.49], [4.32, 0.22, 28.47], [1.98, 17.58, 26.92], [3.18, 1.04, 26.91], [0.79, 19.24, 26.91], [0.79, 16.74, 25.41], [3.19, 18.41, 25.41], [1.98, 0.22, 25.4], [4.35, 17.57, 23.88], [0.86, 19.24, 23.83], [3.1, 1.06, 23.81], [3.14, 18.38, 22.41], [0.87, 16.76, 22.36], [4.33, 0.21, 22.34], [1.93, 17.61, 20.75], [3.05, 0.95, 20.89], [0.86, 19.28, 20.77]], "largest_force_eV_per_A": 0.022}, "notes_on_the_results": {"warnings": ["The joined cell has rearranged, moving an atom of Si in RhSi by 1.6 Å, and another search could end elsewhere."]}, "run_times": ["structure search with the learned potential PET-MAD and D3 (192 atoms): 493 s on 16 vCPUs (AMD EPYC).", "r²SCAN+rVV10 relaxation of a slab in our DFT code, 5 runs (96 to 192 atoms): 87 to 1,519 s each on 16 vCPUs (AMD EPYC, Intel Xeon).", "r²SCAN+rVV10 single point of a slab in our DFT code, 2 runs (192 atoms): 321 to 331 s each on 60 vCPUs (Intel Xeon).", "r²SCAN+rVV10 single point of a slab in our DFT code, 3 runs (96 atoms): 91 to 171 s each on 16 vCPUs (AMD EPYC, Intel Xeon)."]}